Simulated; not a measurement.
{"formula": "CoGaCr2O6", "space_group": "R3", "property": "band gap and magnetic moments under pressure", "method": {"name": "r²SCAN+U (U = 2.3 eV on Co and 1 eV on Cr), from cells of slightly less and more volume with the shape and atoms relaxed, at 0 K", "program": "dft", "known_error": "In our tests of r²SCAN on nine mostly stiff crystals without moments, the gap's dE/d ln V was on average 1.0 eV from the measured one and its dE/dP 7 meV per GPa, though a soft crystal's error per GPa can be many times that, and those tests say nothing of a magnet's slopes."}, "notes": ["The remaining notes are on the crystal's structure and ground state.", "In our tests on oxides, the gap in r²SCAN with a U missed measured ones by 0.5 eV on average, and was about as often too wide as too narrow.", "r²SCAN+U can choose the wrong magnetic order, or give one to a crystal that really has none."], "caution": "Some of these results are doubtful; see the notes after them.", "values": {"gap_slope_with_pressure_meV_per_GPa": null, "gap_slope_with_log_volume_eV": null, "least_direct_gap_slope_with_log_volume_eV": null, "log_moment_slope_with_log_volume": 1.08, "hydrostatic_bulk_modulus_GPa": 227}, "structure": {"cell": {"a": 4.944, "c": 13.394}, "sites": [["Co", "3a", 0, 0, 0], ["Ga", "3a", 0, 0, 0.4888], ["Cr", "3a", 0, 0, 0.1971], ["Cr", "3a", 0, 0, 0.6915], ["O", "9b", 0.0027, 0.3011, 0.0947], ["O", "9b", 0.0098, 0.6978, 0.5961]], "relaxed_in": "r²SCAN+U (U = 2.3 eV on Co and 1 eV on Cr)", "starting_structure": "a calculated one from the Alexandria database"}, "ground_state": {"method": "r²SCAN+U", "program": "dft", "energy_above_hull_meV_per_atom": 58, "band_gap_eV": 1.99, "magnetic_order": "ferromagnetic"}, "notes_on_the_results": {"notes": ["With 2% less and more volume (steps of 0.02 in ln V), and the shape and atoms relaxed, in the same magnetic order, the pressure changes by +4.73 and −4.35 GPa, which is a bulk modulus of 227 GPa. Each 1% of volume changes a by 0.31% and c by 0.38%.", "The r²SCAN+U gap changes by +53 meV when squeezed and by −39 meV when stretched. Those make no single slope. The squeezed side alone gives a dE/d ln V of −2.64 eV and the stretched side −1.93, and neither counts as a result.", "The least direct gap changes by +79 meV when squeezed and by −55 meV when stretched. Those make no single slope. The squeezed side alone gives a dE/d ln V of −3.96 eV and the stretched side −2.74, and neither counts as a result.", "The integral of the spin density's size, which is 0.68 μB per atom, changes by −2.37% when squeezed and by +1.96% when stretched, so d ln m/d ln V is 1.08. The net moment doesn't change."]}, "run_times": {"this_property": ["r²SCAN+U relaxation in a fixed cell, 9 runs (10 atoms, 448 k-points, spin-polarised): from 47 s (1 step) to 2.1 min (4 steps) on 16 vCPUs (AMD EPYC), summing to 13 min.", "r²SCAN+U single point with band energies, 3 runs (10 atoms, 448 k-points, spin-polarised): from 26 s (bands at 115 k-points) to 65 s (bands at 116 k-points) on 16 vCPUs (AMD EPYC), summing to 2.2 min.", "Together these used 4.0 vCPU-hours."]}}